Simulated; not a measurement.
{"material": "monolayer PtSe₂ on Re(0001)", "family": "contacts to monolayer semiconductors", "design": {"channel": "PtSe2", "contact": "Re", "face": null}, "system": "monolayer PtSe₂ on Re(0001)", "channel": "PtSe₂", "contact": "Re", "contact_structure": "hcp", "contact_face": "(0001)", "method": "One unstrained sheet on a slab of the contact, relaxed in r²SCAN+rVV10 by our DFT code, with 0.1 eV of Gaussian smearing, from a structure that the learned potential PET-MAD had chosen and relaxed. The Fermi level and the electrostatic potential are from r²SCAN+rVV10 single points in our DFT code. The work of separation is from r²SCAN+rVV10 single points on the whole and its two parts, in our DFT code. The free sheet's HSE06 band edges, from our DFT code, with corrections for spin–orbit coupling and the k-mesh from r²SCAN+rVV10 in VASP 6.6.1 (our patched build), are placed by the electrostatic potential at the sheet's innermost atoms. The values are the cells' weighted mean. The sheet can shift the work function even of this contact's underside, so that is taken from a single point on each bare slab, with the contact's atoms left in place, in r²SCAN+rVV10 in our DFT code. The change in the vacuum level is counted from that bare underside too, so it includes any change that the sheet makes by moving the contact's top atoms.", "check_against_measurements": {"summary": "Against published spectra of 18 monolayers on clean conductors (such as those of Bruix et al.), hole barriers were 0.20 eV off (root mean square, and 0.64 at worst), and the change from one channel to another 0.13 eV off, while three monolayer transistors' electron barriers (Xing et al. and Liu et al.) were 0.16 to 0.63 eV under the calculated ones. The change from one contact to another is much less sure: in those spectra it was 0.23 eV off, no better than predicting no change (0.20), and in devices, mostly of thicker flakes that were calculated as one sheet, it was 0.34 eV off against 0.42, a gain that rests on one laboratory's series, with only 5 of 14 large calculated changes measured at half their size or more. One more measured contact gave no result, as its relaxation didn't settle. A later comparison, with one spectrum each of MoSSe, WSSe, PtTe₂, phosphorene, arsenene and PbI₂ (such as that of Sakano et al.), was worse: their hole barriers were 0.38 eV off (0.73 for phosphorene), and a change of channel 0.41 eV, against 0.73 for predicting none. Beyond those, only the dichalcogenides of Mo and W, PtSe₂, InSe and GaSe were compared. The other properties, the metallic compounds and most of the other contacts weren't.", "properties": {"electron barrier": {"bar": "missed, with an error of 0.23 eV in a change of contact in spectra, against 0.20 for predicting no change, though it met the bar in devices and, over all the spectra, for a change of channel", "least_change_taken_as_resolved": "0.45 eV"}, "hole barrier": {"bar": "missed, with an error of 0.23 eV in a change of contact in spectra, against 0.20 for predicting no change, though it met the bar in devices and, over all the spectra, for a change of channel", "least_change_taken_as_resolved": "0.45 eV"}}, "failed": {"a barrier's change between two contacts, against spectra": "an error in a change of 0.23 eV, against a bar of 0.40 and 0.20 for predicting no change, though it beat that against devices"}}, "limits": "This is an ideal, clean and static contact to an undoped sheet, unlike a metal that is evaporated straight onto one. The free sheet's edges are moved rigidly, which leaves out the contact's screening of the gap and the mixing of their states. Barriers read from transistors can be far lower. Only pure Fe, Co and Ni have spin, and no charge density wave is looked for, though a contact's free top layer can relax into one. A thin slab's work function and the change in its vacuum level swing with its thickness, and the sheet can settle differently on each slab. Here the two slabs' changes are 0.04 eV apart (0.8% of the work function).", "caution": "Some of these results are doubtful; see the notes after them.", "definitions": "The electron barrier is the sheet's conduction edge less the Fermi level, and the hole barrier the Fermi level less its valence edge. The spacing is between the two facing planes of atoms. The work of separation parts the two without letting either relax.", "free_sheet": {"structure": "1T", "lattice_A": [3.684, 3.684], "ionisation_energy_eV": 5.874, "electron_affinity_eV": 4.133}, "values": {"electron_barrier_eV": 1.023, "hole_barrier_eV": 0.718, "work_function_of_slab_underside_eV": 5.081, "vacuum_level_change_on_adding_sheet_eV": -0.151, "rigid_work_of_separation_J_per_m2": 1.766, "spacing_between_outer_planes_A": 2.372}, "cells": [{"contact_thickness": "4 planes", "contact_strains": [0.0122, 0.0122], "area_A2": 47.03, "weight": 0.5, "values": {"electron_barrier_eV": 1.035, "hole_barrier_eV": 0.707, "work_function_of_slab_underside_eV": 5.108, "vacuum_level_change_on_adding_sheet_eV": -0.171, "rigid_work_of_separation_J_per_m2": 1.806, "spacing_between_outer_planes_A": 2.367}, "largest_force_eV_per_A": 0.035, "structure_from_learned_potential": {"cell_A": [[7.369, 0.0, 0.0], [-3.684, 6.382, 0.0], [0.0, 0.0, 25.65]], "symbols": ["Pt", "Se", "Se", "Pt", "Se", "Se", "Pt", "Se", "Se", "Pt", "Se", "Se", "Re", "Re", "Re", "Re", "Re", "Re", "Re", "Re", "Re", "Re", "Re", "Re", "Re", "Re", "Re", "Re", "Re", "Re", "Re", "Re", "Re", "Re", "Re", "Re", "Re", "Re", "Re", "Re"], "positions_A": [[4.489, 4.051, 17.273], [4.516, 6.192, 18.562], [6.291, 5.065, 15.902], [2.642, 7.267, 17.252], [2.641, 9.366, 18.65], [4.428, 8.365, 15.885], [8.141, 4.059, 17.262], [8.142, 6.228, 18.557], [9.969, 5.131, 15.599], [6.319, 7.256, 17.128], [6.295, 9.352, 18.562], [8.226, 8.345, 15.892], [-0.001, 0.011, 13.489], [2.632, 0.91, 13.458], [0.524, 2.676, 13.485], [-1.529, 4.582, 13.489], [5.216, 1.85, 13.486], [3.17, 3.638, 13.491], [1.042, 5.458, 13.491], [-0.526, 1.519, 11.381], [2.105, 2.431, 11.381], [0.0, 4.254, 11.381], [-2.105, 6.078, 11.381], [4.737, 3.343, 11.381], [2.632, 5.166, 11.381], [4.211, 0.608, 11.381], [0.0, 0.0, 9.083], [2.632, 0.912, 9.083], [0.526, 2.735, 9.083], [-1.579, 4.558, 9.083], [5.264, 1.823, 9.083], [3.158, 3.647, 9.083], [1.053, 5.47, 9.083], [-0.526, 1.519, 7.0], [2.105, 2.431, 7.0], [0.0, 4.254, 7.0], [-2.105, 6.078, 7.0], [4.737, 3.343, 7.0], [2.632, 5.166, 7.0], [4.211, 0.608, 7.0]]}, "structure_after_dft": {"cell_A": [[7.369, 0.0, 0.0], [-3.684, 6.382, 0.0], [0.0, 0.0, 25.65]], "symbols": ["Pt", "Se", "Se", "Pt", "Se", "Se", "Pt", "Se", "Se", "Pt", "Se", "Se", "Re", "Re", "Re", "Re", "Re", "Re", "Re", "Re", "Re", "Re", "Re", "Re", "Re", "Re", "Re", "Re", "Re", "Re", "Re", "Re", "Re", "Re", "Re", "Re", "Re", "Re", "Re", "Re"], "positions_A": [[4.458, 4.034, 17.253], [4.502, 6.163, 18.552], [6.296, 5.05, 15.9], [2.616, 7.215, 17.24], [2.606, 9.33, 18.555], [4.432, 8.282, 15.863], [8.139, 4.008, 17.246], [8.133, 6.176, 18.548], [9.95, 5.09, 15.701], [6.31, 7.218, 17.173], [6.279, 9.314, 18.553], [8.187, 8.31, 15.886], [-0.004, 0.005, 13.479], [2.632, 0.912, 13.45], [0.529, 2.709, 13.468], [-1.556, 4.574, 13.474], [5.235, 1.832, 13.471], [3.165, 3.653, 13.477], [1.056, 5.462, 13.476], [-0.526, 1.519, 11.396], [2.105, 2.431, 11.396], [0.0, 4.254, 11.396], [-2.105, 6.078, 11.396], [4.737, 3.343, 11.396], [2.632, 5.166, 11.396], [4.211, 0.608, 11.396], [0.0, 0.0, 9.07], [2.632, 0.912, 9.07], [0.526, 2.735, 9.07], [-1.579, 4.558, 9.07], [5.264, 1.823, 9.07], [3.158, 3.647, 9.07], [1.053, 5.47, 9.07], [-0.526, 1.519, 7.009], [2.105, 2.431, 7.009], [0.0, 4.254, 7.009], [-2.105, 6.078, 7.009], [4.737, 3.343, 7.009], [2.632, 5.166, 7.009], [4.211, 0.608, 7.009]]}}, {"contact_thickness": "5 planes", "contact_strains": [0.0122, 0.0122], "area_A2": 47.03, "weight": 0.5, "values": {"electron_barrier_eV": 1.012, "hole_barrier_eV": 0.729, "work_function_of_slab_underside_eV": 5.053, "vacuum_level_change_on_adding_sheet_eV": -0.131, "rigid_work_of_separation_J_per_m2": 1.726, "spacing_between_outer_planes_A": 2.377}, "largest_force_eV_per_A": 0.014, "structure_from_learned_potential": {"cell_A": [[7.369, 0.0, 0.0], [-3.684, 6.382, 0.0], [0.0, 0.0, 27.877]], "symbols": ["Pt", "Se", "Se", "Pt", "Se", "Se", "Pt", "Se", "Se", "Pt", "Se", "Se", "Re", "Re", "Re", "Re", "Re", "Re", "Re", "Re", "Re", "Re", "Re", "Re", "Re", "Re", "Re", "Re", "Re", "Re", "Re", "Re", "Re", "Re", "Re", "Re", "Re", "Re", "Re", "Re", "Re", "Re", "Re", "Re", "Re", "Re", "Re"], "positions_A": [[6.328, 0.889, 19.481], [6.329, 2.991, 20.877], [8.114, 1.989, 18.113], [4.492, 4.052, 19.499], [4.518, 6.194, 20.788], [6.291, 5.067, 18.127], [10.004, 0.877, 19.353], [9.981, 2.972, 20.788], [11.914, 1.964, 18.12], [8.143, 4.063, 19.487], [8.142, 6.23, 20.784], [9.974, 5.133, 17.822], [-0.001, 0.011, 15.714], [2.632, 0.91, 15.682], [0.523, 2.676, 15.708], [-1.529, 4.582, 15.712], [5.216, 1.85, 15.71], [3.17, 3.637, 15.715], [1.04, 5.458, 15.716], [-0.526, 1.519, 13.596], [2.105, 2.431, 13.596], [0.0, 4.254, 13.596], [-2.105, 6.078, 13.596], [4.737, 3.343, 13.596], [2.632, 5.166, 13.596], [4.211, 0.608, 13.596], [0.0, 0.0, 11.349], [2.632, 0.912, 11.349], [0.526, 2.735, 11.349], [-1.579, 4.558, 11.349], [5.264, 1.823, 11.349], [3.158, 3.647, 11.349], [1.053, 5.47, 11.349], [-0.526, 1.519, 9.092], [2.105, 2.431, 9.092], [0.0, 4.254, 9.092], [-2.105, 6.078, 9.092], [4.737, 3.343, 9.092], [2.632, 5.166, 9.092], [4.211, 0.608, 9.092], [0.0, 0.0, 7.0], [2.632, 0.912, 7.0], [0.526, 2.735, 7.0], [-1.579, 4.558, 7.0], [5.264, 1.823, 7.0], [3.158, 3.647, 7.0], [1.053, 5.47, 7.0]]}, "structure_after_dft": {"cell_A": [[7.369, 0.0, 0.0], [-3.684, 6.382, 0.0], [0.0, 0.0, 27.877]], "symbols": ["Pt", "Se", "Se", "Pt", "Se", "Se", "Pt", "Se", "Se", "Pt", "Se", "Se", "Re", "Re", "Re", "Re", "Re", "Re", "Re", "Re", "Re", "Re", "Re", "Re", "Re", "Re", "Re", "Re", "Re", "Re", "Re", "Re", "Re", "Re", "Re", "Re", "Re", "Re", "Re", "Re", "Re", "Re", "Re", "Re", "Re", "Re", "Re"], "positions_A": [[6.309, 0.854, 19.472], [6.298, 2.967, 20.803], [8.116, 1.94, 18.109], [4.459, 4.047, 19.486], [4.505, 6.175, 20.78], [6.291, 5.061, 18.137], [9.995, 0.855, 19.395], [9.963, 2.952, 20.78], [11.883, 1.941, 18.124], [8.14, 4.036, 19.48], [8.137, 6.204, 20.776], [9.962, 5.111, 17.908], [-0.005, -0.0, 15.694], [2.631, 0.912, 15.665], [0.528, 2.696, 15.698], [-1.545, 4.579, 15.703], [5.227, 1.84, 15.7], [3.162, 3.655, 15.695], [1.059, 5.464, 15.694], [-0.526, 1.519, 13.59], [2.105, 2.431, 13.59], [0.0, 4.254, 13.59], [-2.105, 6.078, 13.59], [4.737, 3.343, 13.59], [2.632, 5.166, 13.59], [4.211, 0.608, 13.59], [0.0, 0.0, 11.343], [2.632, 0.912, 11.343], [0.526, 2.735, 11.343], [-1.579, 4.558, 11.343], [5.264, 1.823, 11.343], [3.158, 3.647, 11.343], [1.053, 5.47, 11.343], [-0.526, 1.519, 9.103], [2.105, 2.431, 9.103], [0.0, 4.254, 9.103], [-2.105, 6.078, 9.103], [4.737, 3.343, 9.103], [2.632, 5.166, 9.103], [4.211, 0.608, 9.103], [0.0, 0.0, 7.012], [2.632, 0.912, 7.012], [0.526, 2.735, 7.012], [-1.579, 4.558, 7.012], [5.264, 1.823, 7.012], [3.158, 3.647, 7.012], [1.053, 5.47, 7.012]]}}], "notes_on_the_results": {"notes": ["the sheet is chemically bound, by over 1 J/m², so mixed states may lie in its gap, and the barriers only say where the free sheet's edges would lie"]}, "run_times": ["starting structure from the learned potential PET-MAD, 2 runs (40 to 47 atoms): 48 to 50 s each on 16 vCPUs (AMD EPYC).", "r²SCAN+rVV10 relaxation in our DFT code, 2 runs (40 to 47 atoms): 344 to 980 s each on 16 vCPUs (Intel Xeon).", "r²SCAN+rVV10 single point in our DFT code, 2 runs (40 to 47 atoms): 116 to 246 s each on 16 vCPUs (AMD EPYC).", "r²SCAN+rVV10 single points on the whole and its two parts in our DFT code, 2 runs (40 to 47 atoms): 158 to 253 s each on 16 vCPUs (Intel Xeon).", "single point in r²SCAN+rVV10, in our DFT code, 2 runs (28 to 35 atoms): 72 to 227 s each on 8 vCPUs (AMD EPYC, Intel Xeon)."]}